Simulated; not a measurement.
{"material": "amorphous SiO₂/largely crystalline HfO₂ with an oxide layer of 50% Yb and 50% Zr, at 3.6×10¹⁴ cations/cm²", "family": "thinner and thicker dipole layers between amorphous silica and largely crystalline hafnia", "design": {"dopant": "Zr", "codopant": "Yb", "share": 50, "cations": 4}, "added_cations_1e14_per_cm2": {"Yb": 1.81, "Zr": 1.81}, "method": "Learned potentials made this structure. NEP89 quenched the two films, and PET-MAD relaxed them, and then, with every mass set to 25 u, melted the middle of the stack at 5000 K, held it at 3200 K for 4.5 ps, cooled it to 1400 K in 9 ps and then to 100 K, and relaxed it. r²SCAN in VASP at 420 eV (PAW, Γ point, dipole correction) then relaxed it for up to 12 steps, towards 0.12 eV/Å. Atoms tagged 0 stayed where the potentials put them, and those tagged 2 moved as one body. A threshold shift is the vacuum step of a blank, which is the same stack with a layer of HfO₂, less this stack's. The learned potential is poor for open 4f shells, so it melted Lu in place of Yb, and only the DFT relaxation tells the two apart. There Yb is trivalent, with its 4f electrons held in the core, so their levels are left out of the gap. Our DFT code has no PAW file of Eu, Gd or Yb with 4f in the core, so VASP calculated these cells. The undoped ones are our DFT code's. The blank's layer has as many cations as this one. What HSE06 adds to the blank is taken from a blank with eight. No cell was tested for whether bonds still join the silica to the hafnia.", "check_against_measurements": "At this dose the method failed its check. With La, Al and Y, mean shifts from the blank were 0.165 V off, where predicting no shift gives 0.166, though the three came out in the measured order. From the stack with no layer, which wasn't the check's zero, they were 0.05 V off. The measured values were interpolated or scaled from other doses, and the other elements and quantities are unchecked at this one. No measured shift was compared for Yb. No measured shift was compared for Zr.", "limits": "There is no silicon channel, gate metal or fixed charge, and the layer was put at the interface by hand. The potentials have no explicit long-range electrostatics. PET-MAD's energies favour large dipoles more than r²SCAN's do, so it probably exaggerates differences between layers. The slab's free faces can set its gap. The melt's height is fixed by an assumed volume for each oxide, which the added thickness mostly repeats.", "note": "This is one small glass. Its step scatters from glass to glass by 0.6 to 1.2 V, depending on the layer, so only the mean of many is a prediction. A state's shares are of its weight inside VASP's PAW spheres, and another division would give other shares.", "zero_of_the_shifts": "The blank only adds HfO₂ to HfO₂, which should shift nothing, yet its vacuum step lies 0.21 ± 0.05 V from that of the stack with no layer, for an unknown cause. So the zero of these shifts is unsure by about that much, and those from the blank were mostly more negative than the measured ones. This layer's mean shift is negative from the blank and positive from the stack with no layer, so the calculation doesn't show which way it moves a threshold.", "threshold_shift_of_all_cells_V": {"mean": -0.121, "standard_error": 0.069, "cells": 128, "mean_from_the_stack_with_no_layer": 0.092}, "r2SCAN": {"vacuum_step_hafnia_less_silica_eV": -2.081, "slab_gap_eV": 3.742, "highest_filled_state_shares": {"Si": 0.01, "O": 0.95, "Hf": 0.02, "Yb": 0.02, "Zr": 0.0}, "lowest_empty_state_shares": {"Si": 0.0, "O": 0.13, "Hf": 0.6, "Yb": 0.01, "Zr": 0.26}, "threshold_shift_V": 0.146, "largest_force_left_eV_per_angstrom": 0.064, "dopants": {"Yb": {"effective_coordination_number": 4.07, "oxygen_bond_angstrom": 2.123, "share_of_its_oxygens_on_Si": 0.5, "share_of_its_oxygens_on_Hf": 0.5}, "Zr": {"effective_coordination_number": 6.03, "oxygen_bond_angstrom": 2.139, "share_of_its_oxygens_on_Si": 0.23, "share_of_its_oxygens_on_Hf": 0.92}}, "Si_O_Si_bridges": 42, "oxygens_on_one_Si": 12, "O_O_bonds": 0}, "structure_from_the_learned_potentials": {"cell_angstrom": [10.5, 10.5, 28.0], "elements": "Si O O O O Si Si O O O Si O Si O O Si Si O Si Si O O O O O O O Si O O Si O O O O O O O Si O Si Si O O Si O Si O O O O Si O O O O Si O O O Si O O Si O O Si O O Si Si Si O Hf Hf O O O O O O O O Hf O Hf O O O O O Hf O Hf O Hf O O O O O Hf Hf O O Hf Hf O O O O O Hf Hf O O O O Hf Hf O O O O Hf Hf O O O O Hf Hf O O Hf Hf O Hf Hf O O O Hf O O Yb O O O Zr O Zr O Yb O", "tags": "00000101101101110010101010110010110000110110010101101101111000011010010022122212111111222121212112212111221211122211112212211211122222211221221111111111111", "positions_angstrom": [[2.89, 8.423, 5.857], [7.888, 6.806, 6.205], [8.286, 2.009, 7.183], [9.665, 8.575, 5.709], [4.387, 8.602, 5.281], [5.15, 2.359, 17.785], [6.776, 9.222, 8.738], [4.205, 3.477, 9.872], [10.431, 4.173, 12.977], [8.072, 8.752, 7.874], [9.444, 0.337, 12.368], [2.87, 6.839, 12.449], [1.938, 3.24, 6.924], [7.364, 0.089, 9.428], [9.422, 6.935, 12.894], [9.123, 6.054, 9.972], [1.843, 8.073, 8.398], [3.144, 2.26, 6.444], [9.877, 8.045, 11.842], [1.388, 6.0, 6.399], [6.112, 2.049, 10.642], [4.971, 0.527, 5.692], [0.96, 8.499, 12.032], [1.742, 9.541, 5.5], [7.856, 5.554, 10.802], [8.966, 5.626, 8.393], [9.461, 7.647, 10.285], [0.424, 4.185, 11.454], [0.643, 9.047, 7.857], [0.4, 2.81, 6.62], [0.462, 1.552, 10.148], [2.182, 4.626, 6.161], [6.054, 7.618, 12.483], [4.374, 2.823, 14.065], [7.006, 9.18, 5.446], [5.868, 2.868, 6.136], [1.496, 6.551, 7.93], [10.315, 5.756, 6.101], [2.456, 8.11, 11.521], [6.05, 8.442, 9.962], [8.16, 8.385, 6.28], [7.001, 0.674, 10.852], [8.132, 1.249, 11.852], [10.125, 0.452, 6.229], [8.85, 5.644, 6.77], [2.102, 1.659, 10.157], [0.329, 9.528, 6.319], [2.23, 7.97, 9.927], [4.987, 1.571, 8.195], [10.284, 2.914, 10.669], [4.359, 6.056, 14.634], [9.874, 1.693, 7.201], [0.096, 0.448, 11.235], [6.026, 10.285, 11.806], [2.157, 7.042, 5.421], [7.065, 1.634, 14.759], [5.473, 8.715, 11.505], [2.052, 4.057, 11.208], [8.92, 9.332, 12.158], [5.635, 9.435, 7.611], [4.702, 1.822, 6.603], [6.578, 3.609, 8.497], [3.113, 8.473, 7.474], [2.876, 6.558, 14.039], [9.801, 0.71, 13.854], [1.97, 3.516, 8.509], [2.616, 3.204, 9.957], [10.328, 1.296, 8.686], [8.047, 4.34, 6.306], [5.48, 2.704, 9.272], [7.188, 3.207, 7.028], [5.518, 9.542, 5.998], [3.478, 2.148, 20.891], [10.477, 0.678, 22.284], [1.777, 7.319, 16.987], [6.973, 2.147, 20.895], [5.222, 4.635, 22.661], [5.228, 7.076, 22.712], [6.83, 7.92, 16.994], [5.229, 9.884, 22.657], [0.063, 8.44, 17.112], [6.561, 2.924, 17.194], [8.564, 5.552, 15.037], [3.543, 9.788, 18.568], [4.883, 0.805, 18.051], [10.218, 5.064, 18.605], [10.474, 4.675, 20.704], [10.472, 7.399, 20.899], [10.483, 9.926, 20.7], [8.649, 3.718, 19.107], [1.73, 9.882, 22.655], [6.956, 4.709, 18.471], [3.475, 4.676, 20.705], [3.312, 4.764, 18.616], [10.475, 2.15, 20.898], [8.699, 0.617, 15.568], [3.802, 3.069, 17.091], [3.476, 7.396, 20.901], [8.723, 4.635, 22.659], [6.832, 4.064, 13.455], [6.98, 7.395, 20.892], [3.413, 4.008, 15.189], [8.885, 7.32, 16.226], [0.202, 6.147, 16.267], [1.73, 1.823, 22.707], [3.478, 0.677, 22.282], [7.396, 3.72, 15.318], [8.722, 7.079, 22.719], [2.025, 5.152, 14.251], [2.227, 7.646, 15.016], [6.408, 5.232, 16.448], [3.482, 9.921, 20.7], [6.976, 5.929, 22.288], [8.724, 3.265, 21.186], [5.156, 3.373, 19.105], [8.685, 9.078, 15.388], [5.135, 5.904, 18.546], [0.032, 3.803, 17.199], [6.974, 0.68, 22.286], [8.725, 8.515, 21.183], [5.233, 8.809, 19.134], [1.723, 4.631, 22.66], [8.73, 9.888, 22.652], [1.844, 3.332, 19.006], [1.268, 2.248, 17.29], [1.725, 8.512, 21.183], [1.611, 5.98, 18.664], [1.962, 0.57, 18.242], [8.55, 6.073, 18.053], [5.223, 1.828, 22.714], [5.225, 3.267, 21.186], [5.228, 8.513, 21.185], [1.719, 7.074, 22.713], [6.976, 9.925, 20.703], [10.471, 5.927, 22.289], [7.025, 9.442, 18.401], [1.691, 2.952, 15.468], [1.726, 3.265, 21.184], [3.473, 5.927, 22.291], [8.83, 8.915, 19.055], [8.724, 1.828, 22.713], [6.977, 4.673, 20.704], [0.132, 9.862, 18.489], [10.236, 0.874, 17.107], [9.189, 2.931, 15.336], [6.019, 2.173, 13.061], [7.574, 0.34, 17.27], [0.017, 5.442, 10.557], [3.644, 8.335, 17.137], [5.109, 6.782, 16.661], [3.844, 8.988, 11.584], [0.012, 4.458, 14.958], [3.217, 5.62, 16.782], [7.5, 6.085, 12.753], [1.775, 8.675, 19.011]]}, "structure_after_r2SCAN": {"cell_angstrom": [10.5, 10.5, 28.0], "elements": "Si O O O O Si Si O O O Si O Si O O Si Si O Si Si O O O O O O O Si O O Si O O O O O O O Si O Si Si O O Si O Si O O O O Si O O O O Si O O O Si O O Si O O Si O O Si Si Si O Hf Hf O O O O O O O O Hf O Hf O O O O O Hf O Hf O Hf O O O O O Hf Hf O O Hf Hf O O O O O Hf Hf O O O O Hf Hf O O O O Hf Hf O O O O Hf Hf O O Hf Hf O Hf Hf O O O Hf O O Yb O O O Zr O Zr O Yb O", "tags": "00000101101101110010101010110010110000110110010101101101111000011010010022122212111111222121212112212111221211122211112212211211122222211221221111111111111", "positions_angstrom": [[2.89, 8.423, 5.857], [7.888, 6.806, 6.205], [8.286, 2.009, 7.183], [9.665, 8.575, 5.709], [4.387, 8.602, 5.281], [5.007, 2.399, 17.685], [6.776, 9.222, 8.738], [4.201, 3.486, 9.882], [10.338, 4.184, 12.924], [8.072, 8.752, 7.874], [9.424, 0.377, 12.363], [2.796, 6.867, 12.424], [1.938, 3.24, 6.924], [7.359, 0.096, 9.421], [9.41, 6.985, 12.876], [9.133, 6.092, 9.949], [1.843, 8.073, 8.398], [3.144, 2.26, 6.444], [9.864, 8.092, 11.815], [1.388, 6.0, 6.399], [6.094, 2.051, 10.623], [4.971, 0.527, 5.692], [0.941, 8.568, 11.998], [1.742, 9.541, 5.5], [7.858, 5.612, 10.782], [8.966, 5.626, 8.393], [9.468, 7.684, 10.258], [0.402, 4.214, 11.421], [0.643, 9.047, 7.857], [0.4, 2.81, 6.62], [0.461, 1.573, 10.139], [2.182, 4.626, 6.161], [6.057, 7.668, 12.508], [4.302, 2.912, 14.056], [7.006, 9.18, 5.446], [5.868, 2.868, 6.136], [1.496, 6.551, 7.93], [10.315, 5.756, 6.101], [2.436, 8.157, 11.504], [6.045, 8.456, 9.973], [8.16, 8.385, 6.28], [7.01, 0.694, 10.841], [8.135, 1.298, 11.822], [10.125, 0.452, 6.229], [8.85, 5.644, 6.77], [2.105, 1.674, 10.171], [0.329, 9.528, 6.319], [2.242, 7.989, 9.92], [4.987, 1.571, 8.195], [10.285, 2.956, 10.605], [4.219, 6.132, 14.61], [9.874, 1.693, 7.201], [0.111, 0.516, 11.278], [6.023, 10.317, 11.8], [2.157, 7.042, 5.421], [6.934, 1.681, 14.669], [5.471, 8.748, 11.509], [2.038, 4.07, 11.215], [8.898, 9.379, 12.11], [5.635, 9.435, 7.611], [4.702, 1.822, 6.603], [6.578, 3.609, 8.497], [3.113, 8.473, 7.474], [2.731, 6.605, 14.01], [9.727, 0.726, 13.871], [1.97, 3.516, 8.509], [2.606, 3.221, 9.959], [10.328, 1.296, 8.686], [8.047, 4.34, 6.306], [5.469, 2.715, 9.259], [7.188, 3.207, 7.028], [5.518, 9.542, 5.998], [3.325, 2.219, 20.766], [10.324, 0.749, 22.16], [1.621, 7.359, 16.934], [6.821, 2.218, 20.771], [5.07, 4.706, 22.536], [5.076, 7.147, 22.587], [6.702, 7.959, 16.904], [5.077, 9.956, 22.532], [-0.088, 8.477, 17.025], [6.41, 2.97, 17.084], [8.43, 5.598, 14.95], [3.392, 9.832, 18.456], [4.723, 0.847, 17.955], [10.071, 5.118, 18.471], [10.322, 4.747, 20.579], [10.319, 7.47, 20.774], [10.33, 9.998, 20.575], [8.499, 3.784, 18.996], [1.577, 9.953, 22.53], [6.81, 4.76, 18.36], [3.322, 4.747, 20.581], [3.163, 4.793, 18.519], [10.323, 2.221, 20.773], [8.546, 0.678, 15.511], [3.66, 3.117, 17.007], [3.323, 7.468, 20.777], [8.571, 4.706, 22.535], [6.737, 4.088, 13.355], [6.827, 7.466, 20.768], [3.268, 4.056, 15.143], [8.735, 7.38, 16.148], [0.037, 6.159, 16.282], [1.577, 1.894, 22.583], [3.326, 0.748, 22.158], [7.247, 3.762, 15.221], [8.569, 7.151, 22.594], [1.882, 5.203, 14.218], [2.037, 7.683, 14.968], [6.272, 5.278, 16.346], [3.329, 9.993, 20.576], [6.823, 6.0, 22.163], [8.571, 3.336, 21.062], [5.021, 3.404, 19.005], [8.527, 9.14, 15.342], [4.991, 5.916, 18.446], [-0.108, 3.811, 17.12], [6.822, 0.751, 22.162], [8.572, 8.586, 21.059], [5.08, 8.857, 19.024], [1.57, 4.703, 22.535], [8.577, 9.959, 22.527], [1.713, 3.357, 18.904], [1.126, 2.278, 17.191], [1.572, 8.584, 21.059], [1.47, 6.013, 18.589], [1.814, 0.585, 18.097], [8.381, 6.114, 17.953], [5.071, 1.899, 22.589], [5.072, 3.338, 21.061], [5.076, 8.584, 21.06], [1.567, 7.145, 22.589], [6.824, 9.996, 20.578], [10.318, 5.999, 22.165], [6.872, 9.482, 18.299], [1.564, 2.983, 15.393], [1.574, 3.336, 21.059], [3.32, 5.998, 22.166], [8.678, 8.973, 18.944], [8.571, 1.899, 22.588], [6.824, 4.744, 20.58], [-0.02, 9.906, 18.371], [10.082, 0.919, 17.021], [9.034, 2.982, 15.267], [5.88, 2.215, 12.974], [7.412, 0.394, 17.194], [0.026, 5.488, 10.54], [3.486, 8.365, 17.054], [4.962, 6.828, 16.578], [3.841, 9.009, 11.6], [-0.131, 4.499, 14.9], [3.057, 5.657, 16.709], [7.479, 6.101, 12.729], [1.622, 8.73, 18.908]]}, "run_times": ["melt and quench of 2 cells with the learned potential PET-MAD, 64 runs (155 atoms): 2,494 to 3,785 s each on 4 vCPUs (AMD EPYC, Intel Xeon).", "r²SCAN relaxation in VASP, 128 runs (155 atoms): 905 to 5,719 s each on 16 vCPUs (AMD EPYC, Intel Xeon).", "HSE06 single point in VASP, 4 runs (155 atoms): 1,157 to 1,692 s each on 16 vCPUs (AMD EPYC, Intel Xeon)."]}